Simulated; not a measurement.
{"formula": "Mg2HfSn", "space_group": "P4/mmm", "property": "plasma frequency and Fermi velocity", "method": {"name": "r²SCAN", "program": "The DFT code and BoltzTraP2 26.3.1", "known_error": "In our tests on 28 metals, its plasma frequencies missed the measured ones by 13% in the median and were mostly too high, most of all in the magnets Fe and FeSn, at 1.7 and 2.6 times the measured."}, "notes": ["BoltzTraP2 interpolated the bands from 231 irreducible k-points. The sums over the Fermi surface are at 300 K, without spin–orbit coupling. The plasma frequency is Drude's, unscreened. All electrons are taken to have one mean free path λ, which isn't calculated. Correlations that make electrons heavier are left out."], "structure": {"cell": {"a": 4.319, "c": 4.479}, "sites": [["Mg", "2e", 0, 0.5, 0.5], ["Hf", "1a", 0, 0, 0], ["Sn", "1c", 0.5, 0.5, 0]], "relaxed_in": "r²SCAN", "starting_structure": "a calculated one from the Alexandria database"}, "values": {"plasma_frequency_eV": 5.07, "rms_fermi_velocity_1e5_m_per_s": 7.1, "resistivity_times_mean_free_path_1e-16_ohm_m2": 14.8, "lowest_plasma_frequency_eV": 4.58, "highest_plasma_frequency_eV": 5.3, "resistivity_times_mean_free_path_along_best_axis_1e-16_ohm_m2": 14.1, "resistivity_times_mean_free_path_along_worst_axis_1e-16_ohm_m2": 16.5}, "ground_state": {"method": "r²SCAN", "program": "dft", "energy_above_hull_meV_per_atom": 82, "magnetic_order": "none"}, "notes_on_the_results": {"notes": ["The plasma frequency is 5.30 eV in the ab plane and 4.58 along c, with a root mean square of 5.07. On their own k-mesh, these sums have 0.41 states per eV and atom at the Fermi level.", "The resistivity times λ is 14.1 × 10⁻¹⁶ Ω m² in the ab plane and 16.5 along c, with a harmonic mean of 14.8."]}, "run_times": {"this_property": ["r²SCAN single point with band energies, 3 runs (4 atoms, 588 k-points): from 8 s (bands at 100 k-points) to 13 s (bands at 320 k-points) on 4 vCPUs (AMD EPYC), summing to 29 s.", "BoltzTraP2, band interpolation and Boltzmann transport, 2 runs (4 atoms, 4 bands): 8 s (231 irreducible k-points) and 10 s (100 irreducible k-points) on 4 vCPUs (AMD EPYC).", "Together these used 3.1 vCPU-minutes."]}}